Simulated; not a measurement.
{"formula": "Sc12Os3Br16", "space_group": "P-1", "property": "relaxed structure and formation energy", "method": {"name": "r²SCAN+rVV10", "program": "dft", "known_error": "On crystals of molecules or chains in our tests, it missed measured formation enthalpies by 0.07 eV per atom and volumes by 3% on average. Its competing phases and elements may have used any of our builds. Put on one zero, their energies agreed within 0.13 meV per atom in nine of ten, but about one magnetic run in fifty ended in another state."}, "notes": ["A learned potential took the relaxation's first steps, and DFT finished it. No distortion of lower symmetry was looked for, except any that an order of spins or orbitals brings, so the crystal may be unstable against one.", "The values with spin–orbit coupling rest on a further run, with no atom moved and the spins started along c. All the others leave it out.", "The hull is built from a list of measured and predicted phases of these elements, in the same method. Most of those were relaxed by a learned potential and then loosely by DFT, which in a few left the potential's cell as it was.", "In our tests the cohesive energies of 22 transition metals missed by 0.4 eV per atom on average, and a compound carries its elements' errors in proportion.", "A label such as Sc1 counts that element's sites, in the structure's order.", "Our list of phases has no other structure of this formula, so none was compared.", "r²SCAN+rVV10 can choose the wrong magnetic order, or give one to a crystal that really has none."], "caution": "Some of these results are doubtful; see the notes after them.", "values": {"formation_energy_eV_per_atom": -1.515, "energy_above_hull_meV_per_atom": 32, "cohesive_energy_eV_per_atom": 4.74, "band_gap_eV": 0.34, "gap_is_direct": false, "least_direct_gap_eV": 0.39, "density_g_per_cm3": 4.6, "volume_Å3_per_atom": 27.8, "magnetic_order": "ferrimagnetic", "kind_of_order_is_decided_in_this_method": false, "net_moment_μB_per_formula_unit": 4.0, "formation_energy_with_spin_orbit_eV_per_atom": -1.513, "band_gap_with_spin_orbit_eV": 0.3, "dimensions_of_bonding": 1, "is_polar": false, "nearest_neighbours_Å": {"Sc–Br": 2.65, "Sc–Os": 2.69}, "neighbours": {"Sc1 and Sc2": "4 Br (3 at 2.67 to 2.76 and 1 at 3.36 to 3.43 Å), 2 Os at 2.70 to 2.77 Å and 5 Sc at 3.19 to 3.42 Å", "Sc3": "4 Br (1 at 2.65, 2 at 2.75 and 1 at 3.16 Å), 2 Os at 2.69 and 2.79 Å and 5 Sc at 3.19 to 3.37 Å", "Sc4": "4 Br (3 at 2.68 to 2.79 and 1 at 3.25 Å), 2 Os at 2.69 and 2.78 Å and 5 Sc (1 at 3.19, 2 at 3.22 and 2 at 3.38 Å)", "Sc5 and Sc6": "2 Os at 2.71 to 2.74 Å, 4 Br at 2.74 to 2.80 Å and 6 Sc at 3.26 to 3.42 Å", "Os1": "8 Sc at 2.76 to 2.79 Å and 2 Os at 3.05 Å", "Os2": "8 Sc at 2.69 to 2.74 Å and 2 Os at 2.92 and 3.05 Å", "Br1, Br3, Br5 and Br7": "3 Sc at 2.73 to 2.80 Å", "Br2 and Br4": "2 Sc at 2.65 to 2.68 Å (73 to 74° apart)", "Br6 and Br8": "4 Sc (2 at 2.74 to 2.75 and 2 at 3.16 to 3.43 Å, the nearest two 73° apart)"}, "lowest_mixture_of_other_formulas": [{"formula": "Sc4OsBr5", "space_group": "P4_2/nnm", "share_of_atoms": 0.909, "formation_energy_eV_per_atom": -1.522, "structure_is_by_analogy": true}, {"formula": "ScBr3", "space_group": "R-3", "share_of_atoms": 0.082, "formation_energy_eV_per_atom": -1.954, "structure_is_by_analogy": true}, {"formula": "ScOs2", "space_group": "P6_3/mmc", "share_of_atoms": 0.009, "formation_energy_eV_per_atom": -0.393, "structure_is_from": "the Materials Project"}], "energy_above_that_mixture_meV_per_atom": 32}, "structure": {"cell": {"a": 9.005, "b": 10.489, "c": 11.153, "alpha": 116.7, "beta": 102.26, "gamma": 102.1}, "sites": [["Sc", "2i", 0.0729, 0.7445, 0.8446], ["Sc", "2i", 0.1341, 0.0374, 0.8117], ["Sc", "2i", 0.2202, 0.9621, 0.1876], ["Sc", "2i", 0.2816, 0.2562, 0.1549], ["Sc", "2i", 0.3974, 0.843, 0.7531], ["Sc", "2i", 0.4543, 0.7902, 0.0231], ["Os", "1a", 0, 0, 0], ["Os", "2i", 0.3379, 1.0002, 0.9987], ["Br", "2i", 0.0687, 0.7439, 0.5962], ["Br", "2i", 0.0767, 0.9125, 0.3548], ["Br", "2i", 0.1655, 0.6548, 0.0351], ["Br", "2i", 0.2003, 0.499, 0.2964], ["Br", "2i", 0.3151, 0.3428, 0.9569], ["Br", "2i", 0.3313, 0.5682, 0.7374], ["Br", "2i", 0.4034, 0.2572, 0.4036], ["Br", "2i", 0.4466, 0.0639, 0.6836]], "relaxed_in": "r²SCAN+rVV10", "before_relaxation": {"source": "a guess, made by putting other elements into another crystal's structure, and relaxing or resizing it with learned potentials", "space_group": "P-1", "cell": {"a": 8.976, "b": 11.148, "c": 11.774, "alpha": 116.95, "beta": 101.72, "gamma": 101.32}, "sites": [["Sc", "2i", 0.0839, 0.7589, 0.8564], ["Sc", "2i", 0.1393, 0.0311, 0.8189], ["Sc", "2i", 0.221, 0.9676, 0.1795], ["Sc", "2i", 0.2761, 0.2396, 0.1427], ["Sc", "2i", 0.4022, 0.8515, 0.7695], ["Sc", "2i", 0.4599, 0.806, 0.0261], ["Os", "1a", 0, 0, 0], ["Os", "2i", 0.3388, 0.9999, 0.9994], ["Br", "2i", 0.0763, 0.7531, 0.6162], ["Br", "2i", 0.0788, 0.9364, 0.3467], ["Br", "2i", 0.1719, 0.6771, 0.0433], ["Br", "2i", 0.1876, 0.4654, 0.2774], ["Br", "2i", 0.3061, 0.3228, 0.9556], ["Br", "2i", 0.3348, 0.5942, 0.7581], ["Br", "2i", 0.401, 0.2474, 0.3833], ["Br", "2i", 0.4344, 0.0543, 0.6965]]}}, "notes_on_the_results": {"notes": ["Through their 4 Br, Sc1 to Sc4 each share edges with 2 Sc, and corners with 4 Sc (Sc–Br–Sc 71 to 124°). Through their 4 Br, Sc5 and Sc6 each share edges with 4 Sc, and corners with 2 Sc (Sc–Br–Sc 73°). That count leaves out Os.", "The strongest bonds, judged by their lengths, form chains, and the shortest contact between those is Br–Br at 3.56 Å.", "The formation energy is relative to hcp Sc (ferromagnetic in r²SCAN+rVV10, unlike the real metal; the moments lower that metal by about 40 meV per Sc atom), hcp Os and solid Br₂.", "The relaxed crystal is itself among the listed phases, one built by analogy with a form of Sc₁₂Ir₃Br₁₆.", "The magnetic order is undecided, since the lowest states are too close to rank with confidence.", "The band gap is indirect, from the zone-boundary point k = (0.5, −0.5, 0.5) to a point near k = (−0.17, 0.2, 0.4). At their nearest, the two edges' k-points lie 0.28 Å⁻¹ apart. Both edges of the gap belong to the minority spin. The least direct gap within one spin lies at a point near k = (−0.28, 0.18, 0.46). Here k is in the reciprocal axes of the conventional cell.", "Spin–orbit coupling changes the gap by at most a third, and on average narrows the direct gaps by under a third of the least one, so the bands are taken not to be inverted by it. Its band edges weren't searched for again with spin–orbit coupling, so its gap with that may be too wide.", "In r²SCAN+rVV10, a gap as narrow as this crystal's is often half the real one, or less."]}, "run_times": {"relaxation_and_ground_state": ["The learned potential PET-MAD, first guess at the structure, which DFT may not use (31 atoms): 21 s on 4 vCPUs (AMD EPYC).", "r²SCAN+rVV10 single point, 41 runs: from 13 s (31 atoms, 18 k-points, light settings) to 4.8 min (62 atoms, 12 k-points, spin-polarised, light settings) on 16 vCPUs, summing to 51 min.", "r²SCAN+rVV10 relaxation, 5 runs (spin-polarised): from 96 s (31 atoms, 48 k-points, 2 steps) to 5.9 min (62 atoms, 32 k-points, 5 steps) on 16 vCPUs (Intel Xeon), summing to 18 min.", "r²SCAN+rVV10 single point with band energies, 4 runs (31 atoms, spin-polarised): from 47 s (18 k-points, bands at 19 k-points) to 7.5 min (4×4×4 k-mesh, bands at 126 k-points) on 16 vCPUs (Intel Xeon), summing to 14 min.", "r²SCAN+rVV10+SOC single point with band energies (31 atoms, 18 k-points, bands at 19 k-points): 4.3 min on 16 vCPUs (Intel Xeon).", "Together these used 23 vCPU-hours."]}}